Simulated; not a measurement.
{"formula": "PbTe", "space_group": "Fm-3m", "property": "the gap and the moments in a hybrid functional", "method": {"name": "a hybrid functional, starting from the crystal as relaxed in r²SCAN+rVV10", "program": "dft", "settings": {"hybrid": "r2SCANh"}, "run_in": "r²SCANh", "as_run": ["The DFT code calculated the crystal as relaxed in r²SCAN+rVV10, with no atom moved, in r²SCANh, which has 10% exact exchange at every range, with the rest of exchange and correlation from r²SCAN."], "in_general": "Bands and any moments are made self-consistent in the hybrid from the ground state's magnetic order, with atoms held and without spin–orbit coupling. The less a crystal screens, the more exact exchange it needs. In our tests against 125 nonmagnetic solids' measured gaps, HSE06 was mostly nearer where PBE0 gave under 5 eV, which averaged 0.5 too wide. PBE0 was nearer above. Beyond 6.5 eV both fell short. The DFT code gives the levels and the moments, and our own scripts find the band edges among them.", "caveats": ["Spin–orbit coupling, which is left out, may narrow or close this gap. In our tests on 186 insulators with lead, pooled over methods from PBE and r²SCAN to hybrids and G₀W₀, it took 0.3 eV off the gap in the median, and up to 1.4."]}, "notes": ["The DFT code calculated the crystal as relaxed in r²SCAN+rVV10, with no atom moved, in r²SCANh, which has 10% exact exchange at every range, with the rest of exchange and correlation from r²SCAN."], "values": {"band_gap_by_r²SCANh_in_eV": 1.38}, "structure": {"cell": {"a": 6.492}, "sites": [["Pb", "4a", 0, 0, 0], ["Te", "4b", 0.5, 0.5, 0.5]], "relaxed_in": "r²SCAN+rVV10", "starting_structure": "a measured one from the Crystallography Open Database"}, "notes_on_the_results": {"notes": ["Band gap (r²SCANh): 1.38 eV, direct, at L. Spin–orbit coupling, which is left out, may narrow or close this gap. In our tests on 186 insulators with lead, pooled over methods from PBE and r²SCAN to hybrids and G₀W₀, it took 0.3 eV off the gap in the median, and up to 1.4. r²SCAN+rVV10's own gap is 1.02 eV, and direct."]}, "run_times": {"this_calculation": ["r²SCANh single point with band energies (2 atoms, 6×6×6 k-mesh, bands at 1 k-point): 5 s on 16 vCPUs (Intel Xeon)."]}}